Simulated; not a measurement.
{"formula": "CsOs2O6", "space_group": "Fd-3m", "property": "sound speeds, the Debye temperature, and rough estimates of the thermal conductivity", "method": {"name": "Christoffel's equation for sound, starting from the crystal as relaxed in PBE+D3", "program": "dft", "run_in": "PBE+D3", "by_quantity": ["Debye temperature, longitudinal speed of sound, transverse speed of sound: PBE+D3, from the elastic constants"], "in_general": "The elastic constants, from strained cells in the ground state's own method, give the speeds and the Debye temperature. Cahill's model gives the conductivity of a glass, and Slack's formula a rough one for the crystal, with no scattering calculated and the anharmonicity guessed from Poisson's ratio. In our test on 51 measured crystals, with r²SCAN's elastic constants, Slack's was typically off by a factor of 2.6, either way. The ground state's own program gives the stresses. Our own scripts fit the elastic constants to them, and apply the published formulas."}, "structure": {"origin_choice": 2, "cell": {"a": 10.2}, "sites": [["Cs", "8a", 0.125, 0.125, 0.125], ["Os", "16d", 0.5, 0.5, 0.5], ["O", "48f", 0.4359, 0.125, 0.125]], "relaxed_in": "PBE+D3", "starting_structure": "a calculated one from the Materials Project"}, "values": {"longitudinal_sound_speed_of_a_polycrystal_in_km/s": 5.76, "shear_sound_speed_of_a_polycrystal_in_km/s": 3.36, "Debye_mean_of_the_sound_speeds_in_km/s": 3.72, "highest_sound_speed_in_any_direction_in_km/s": 5.91, "lowest_sound_speed_in_any_direction_in_km/s": 3.1, "acoustic_impedance_of_a_polycrystal_in_MRayl": 43.9, "Debye_temperature_from_the_elastic_constants_in_K": 452, "least_lattice_thermal_conductivity_at_300_K_by_Cahill's_model_in_W/(m_K)": 1.01, "lattice_thermal_conductivity_at_300_K_by_Slack's_formula_in_W/(m_K)": null}, "notes_on_the_results": {"notes": ["Sound, from the elastic constants by the DFT code's PBE+D3: in a polycrystal 5.76 km/s lengthwise and 3.36 in shear, from a bulk modulus of 138 GPa, a shear modulus of 86.2 GPa and a density of 7.63 g/cm³. Its acoustic impedance is 43.9 MRayl.", "The three waves' speeds in km/s are 5.56, 3.55 and 3.55 along a. Over all directions they range from 3.10 to 5.91.", "Debye temperature: 452 K, from a mean speed of 3.72 km/s, which is over the single crystal's directions and weights the slowest waves most.", "Cahill's model gives 1.01 W/(m K) at 300 K for the conductivity that its lattice would have as a glass, which is roughly the least that it could have.", "In PBE+D3 it is a metal, whose electrons carry and scatter heat, so Slack's estimate is left out."]}, "run_times": {"this_calculation": ["PBE+D3 relaxation in a fixed cell for the elastic constants, 2 runs (18 atoms, 10×10×10 k-mesh, 5 steps): 57 to 68 s each on 16 vCPUs (AMD EPYC)."]}}